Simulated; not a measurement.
{"formula": "Er3FeSi3", "space_group": "C2/m", "property": "surface energy and work function", "of": {"face": "(2 0 -1)", "termination": "Er, with Er2Si at 0.29 Å beneath it as cut"}, "method": {"name": "r²SCAN on a slab", "program": "our DFT code", "known_error": "In our r²SCAN tests on four faces of Fe and Ni, work functions were 0.25 to 1.0 eV too low, and Fe's mean surface energy matched measurement; other magnets' are untested."}, "notes": ["The slab was started in the crystal's magnetic order, and no other was tried at the face.", "The surface stress is rough: in our test on one face of a metal, it went from 0.8 to 1.9 N/m with the mesh and the thickness.", "The moments are sizes, for each element's outermost atoms, however deep those lie. Each is within a sphere whose radius is about 0.4 of its atom's shortest bond, so a change in that bond at the face changes the value by that alone.", "The cut breaks 17.3 Er–Er (3.49 to 3.60 Å), 15.3 Er–Si (2.94 to 3.12 Å) and 3.8 Er–Fe (3.09 Å) bonds per nm², for the two new faces together.", "The slab is bare and stoichiometric. A learned potential (PET-OMat) chose its cut and starting positions, from which r²SCAN relaxed it. A reconstruction may have been missed, and no other thickness was tried.", "The remaining notes are on the crystal's structure and ground state.", "Er is calculated as trivalent, with its 4f electrons held in the core, so their moment and levels are left out. Its PAW file is pslibrary's, regenerated with an added f projector that was set by agreement with VASP.", "r²SCAN puts the magnetic metals Cr, Fe and Co too low in energy beside many of their compounds, so one that has been made can seem unstable, most of all where that element is among its competing phases.", "r²SCAN can give a metal moments that are too large, or that the real one lacks, and can choose the wrong order."], "caution": "The crystal's structure or ground state is in some doubt; see the notes after the results.", "values": {"surface_energy_J_per_m2": 1.14, "work_function_eV": 2.62, "tensile_surface_stress_averaged_over_directions_N_per_m": 1.0, "outer_atoms_move_out_from_slab_middle_A": {"Er": -0.17}, "moment_within_spheres_of_topmost_atoms_μB": {"Fe": 2.21}, "their_moment_within_spheres_in_the_crystal_μB": {"Fe": 2.27}}, "structure": {"cell": {"a": 10.381, "b": 4.15, "c": 13.434, "beta": 110.8}, "sites": [["Er", "4i", 0.0256, 0, 0.3785], ["Er", "4i", 0.1016, 0, 0.9209], ["Er", "4i", 0.2476, 0, 0.2276], ["Fe", "4i", 0.2548, 0, 0.59], ["Si", "4i", 0.3615, 0, 0.4567], ["Si", "4i", 0.3861, 0, 0.9247], ["Si", "4i", 0.4505, 0, 0.7627]], "relaxed_in": "r²SCAN", "starting_structure": "a calculated one from the Materials Project", "slab": {"atoms": 56, "thickness_A": 10.4, "surface_cell": {"a": 8.3, "b": 12.73, "gamma": 80.7}}}, "ground_state": {"method": "r²SCAN", "program": "our DFT code", "energy_above_hull_meV_per_atom": 3, "magnetic_order_without_4f_moments": "antiferromagnetic"}, "notes_on_the_results": {"notes": ["The remaining notes are on the crystal's structure and ground state.", "In its magnetic order, a distortion shifts atoms by up to 0.02 Å, which is averaged out in the structure that is given."]}, "run_times": {"this_property": ["The learned potential PET-OMat, first guess at the structure, which DFT may not use (28 atoms): 12 s on 4 vCPUs (Intel Xeon).", "The learned potential PET-OMat, screening and relaxations of candidate slabs, 5 runs: from 9 s (at most 96 atoms) to 3.5 min (at most 96 atoms, 11 faces) on 16 vCPUs (AMD EPYC), summing to 8.9 min.", "Our DFT code, r²SCAN relaxation in a fixed cell, 3 runs (spin-polarised, cell with vacuum): from 2.8 min (28 atoms, 35 k-points, 5 steps) to 13 min (140 atoms, 6 k-points, 6 steps) on 16 vCPUs (AMD EPYC), summing to 19 min.", "Our DFT code, r²SCAN single point, 6 runs (spin-polarised): from 2.6 min (28 atoms, 70 k-points, cell with vacuum) to 20 min (140 atoms, 12 k-points, cell with vacuum) on 16 vCPUs (AMD EPYC), summing to 47 min.", "Together these used 20 vCPU-hours.", "These runs were for 3 cuts of its faces together."]}}